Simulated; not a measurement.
{"material": "amorphous SiO₂/largely crystalline HfO₂ with an oxide layer of 75% Li and 25% Sr", "family": "dipole layers between amorphous silica and largely crystalline hafnia", "design": {"dopant": "Sr", "codopant": "Li", "share": 75}, "added_cations_1e14_per_cm2": {"Li": 5.44, "Sr": 1.81}, "method": "Learned potentials made this structure. NEP89 quenched the two films, and PET-MAD relaxed them, and then, with every mass set to 25 u, melted the middle of the stack at 5000 K, held it at 3200 K for 4.5 ps, cooled it to 1400 K in 9 ps and then to 100 K, and relaxed it. r²SCAN at 500 eV (PAW, Γ point, dipole correction) then relaxed it for up to 12 steps, towards 0.12 eV/Å. Atoms tagged 0 stayed where the potentials put them, and those tagged 2 moved as one body. The undoped stacks' and crystalline oxides' values were calculated beforehand in the DFT code, with the same PAW files. A threshold shift is the vacuum step of a blank, which is the same stack with a layer of HfO₂, less this stack's.", "check_against_measurements": "This method missed its check: for six elements, differences between mean shifts were 0.32 V off, where 0.25 was allowed and predicting no change gives 0.44. That supports a large change's direction, and not its size. The other quantities are unchecked. No measured shift was compared for Li. Measured with Sr alone, in other stacks: the most negative of five caps of unknown dose (Kirsch et al., Applied Physics Letters, 2008), whose shifts were 0.25 to 0.6 V in size (Sivasubramani et al., VLSI Symposium 2007).", "limits": "There is no silicon channel, gate metal or fixed charge, and the layer was put at the interface by hand. The potentials have no explicit long-range electrostatics. PET-MAD's energies favour large dipoles more than r²SCAN's do, so it probably exaggerates differences between layers. The slab's free faces can set its gap. The melt's height is fixed by an assumed volume for each oxide, which the added thickness mostly repeats.", "note": "This is one small glass. Its step scatters from glass to glass by 0.6 to 1.2 V, depending on the layer, so only the mean of many is a prediction. A state's shares are as the DFT code divides it among the atoms, and another division would give other shares.", "zero_of_the_shifts": "The blank only adds HfO₂ to HfO₂, which should shift nothing, yet its vacuum step lies 0.26 ± 0.05 V from that of the stack with no layer, for an unknown cause. So the zero of these shifts is unsure by about that much, and those from the blank were mostly more negative than the measured ones.", "threshold_shift_of_all_cells_V": {"mean": -1.035, "standard_error": 0.076, "cells": 128, "mean_from_the_stack_with_no_layer": -0.77}, "r2SCAN": {"vacuum_step_hafnia_less_silica_eV": -0.409, "slab_gap_eV": 4.306, "highest_filled_state_shares": {"O": 0.95, "Si": 0.0, "Hf": 0.04, "Sr": 0.0, "Li": 0.0}, "lowest_empty_state_shares": {"O": 0.39, "Si": 0.0, "Hf": 0.61, "Sr": 0.0, "Li": 0.0}, "threshold_shift_V": -1.052, "largest_force_left_eV_per_angstrom": 0.118, "dopants": {"Li": {"effective_coordination_number": 2.86, "oxygen_bond_angstrom": 1.93, "share_of_its_oxygens_on_Si": 0.76, "share_of_its_oxygens_on_Hf": 0.35}, "Sr": {"effective_coordination_number": 5.38, "oxygen_bond_angstrom": 2.615, "share_of_its_oxygens_on_Si": 0.58, "share_of_its_oxygens_on_Hf": 0.58}}, "Si_O_Si_bridges": 42, "oxygens_on_one_Si": 12, "O_O_bonds": 0}, "structure_from_the_learned_potentials": {"cell_angstrom": [10.5, 10.5, 28.0], "elements": "O Si O O O O O O O O O O O Si Si Si O O Si Si O O O O Si Si O Si Si O Si O Si O O O O Si O Si Si O O O Si O O O O O Si O O O O O O O Si O Si O Si O O Si Si Si Si O O O Hf O O Hf Hf O O O O O O O O O O O O Hf O O O Hf O Hf O O O O O O Hf O Hf O O Hf Hf Hf O O Hf O O O Hf Hf O O O O Hf O Hf Hf O Hf O Hf O Hf O O Hf Hf O O O Hf O O O Hf O Sr O Li Sr Li Li O O Li O Li Li", "tags": "0110011100010000110011011111000110010011100000101001011000011110001100111112112222211121222111121121222111221121222211221121212211222112221112121111111111111", "positions_angstrom": [[9.02, 7.674, 6.161], [10.05, 8.36, 11.321], [3.384, 7.472, 10.789], [6.569, 7.898, 8.771], [5.704, 0.952, 7.813], [1.483, 9.497, 14.657], [5.321, 7.776, 12.526], [2.397, 1.648, 9.954], [7.184, 9.766, 6.223], [5.627, 4.313, 5.595], [6.888, 3.154, 7.48], [2.29, 3.449, 13.031], [9.786, 10.264, 6.121], [10.114, 6.482, 6.499], [3.222, 9.884, 6.441], [6.782, 3.162, 5.852], [2.829, 0.961, 13.72], [0.814, 7.07, 15.046], [4.653, 4.762, 6.861], [9.652, 3.538, 6.136], [5.587, 6.052, 10.438], [0.729, 7.468, 10.54], [3.261, 10.345, 7.993], [5.403, 2.561, 9.906], [4.629, 6.738, 11.568], [2.144, 7.895, 9.851], [2.039, 9.495, 9.897], [0.198, 6.466, 13.658], [9.175, 4.836, 8.758], [6.327, 1.685, 5.361], [5.993, 0.391, 6.289], [7.276, 10.013, 10.262], [1.859, 0.545, 15.006], [0.166, 2.249, 5.994], [3.303, 5.57, 6.436], [1.385, 5.868, 12.747], [5.41, 5.811, 7.827], [2.508, 6.942, 6.853], [0.586, 1.524, 15.14], [5.565, 1.88, 11.408], [7.813, 8.736, 9.472], [2.224, 7.022, 8.446], [3.272, 8.268, 6.361], [9.987, 6.098, 8.091], [8.67, 9.215, 6.652], [1.891, 0.118, 5.82], [8.696, 7.863, 10.514], [4.352, 3.371, 7.697], [5.282, 0.258, 11.638], [10.084, 5.055, 5.689], [0.534, 0.724, 6.523], [9.865, 4.334, 10.102], [1.067, 7.062, 6.142], [2.606, 0.586, 16.453], [7.166, 1.688, 11.73], [8.748, 9.251, 8.273], [8.274, 3.358, 5.28], [9.363, 3.619, 7.719], [5.638, 2.512, 8.286], [4.637, 2.635, 12.474], [6.981, 0.007, 11.77], [3.964, 5.495, 12.466], [2.484, 4.834, 12.167], [4.597, 10.316, 5.721], [0.81, 0.624, 8.153], [6.348, 6.304, 9.027], [3.466, 2.463, 13.627], [1.965, 8.153, 15.462], [2.168, 0.381, 9.043], [7.698, 5.417, 9.022], [10.178, 9.922, 11.55], [2.218, 4.498, 10.642], [7.22, 7.91, 17.033], [7.233, 3.734, 15.545], [7.206, 0.908, 18.848], [2.003, 0.731, 22.288], [1.969, 10.039, 18.543], [8.825, 9.104, 16.955], [3.752, 7.13, 22.719], [3.752, 9.937, 22.66], [7.251, 9.939, 22.668], [7.254, 1.88, 22.718], [3.753, 4.688, 22.665], [5.438, 8.937, 17.044], [8.419, 6.279, 17.427], [3.712, 6.161, 19.129], [8.993, 4.734, 20.712], [0.212, 8.985, 19.114], [9.002, 7.455, 20.904], [9.002, 0.733, 22.29], [5.501, 9.982, 20.706], [7.289, 3.848, 18.87], [3.497, 7.714, 15.31], [5.498, 10.295, 18.571], [9.645, 5.327, 14.041], [2.003, 5.982, 22.292], [9.58, 4.078, 16.812], [0.41, 0.825, 18.287], [8.992, 9.983, 20.706], [5.678, 6.415, 17.4], [7.251, 4.69, 22.673], [5.502, 4.734, 20.711], [5.504, 0.732, 22.291], [3.931, 2.91, 15.072], [5.293, 4.919, 18.692], [3.716, 8.831, 19.03], [3.753, 1.878, 22.718], [0.254, 3.318, 21.192], [0.167, 2.352, 16.974], [2.092, 4.897, 18.496], [2.001, 4.73, 20.709], [1.979, 3.263, 17.15], [3.755, 8.568, 21.189], [2.004, 2.203, 20.9], [5.503, 7.455, 20.906], [2.0, 9.978, 20.705], [3.88, 7.468, 17.48], [9.349, 4.959, 18.672], [0.251, 9.937, 22.657], [0.254, 7.13, 22.718], [5.561, 1.182, 16.958], [7.222, 8.783, 19.012], [0.254, 8.567, 21.188], [3.666, 0.843, 18.716], [7.253, 3.323, 21.195], [8.982, 10.323, 18.511], [7.254, 7.131, 22.72], [3.754, 3.319, 21.192], [0.455, 6.089, 18.575], [7.07, 2.471, 17.249], [0.255, 1.878, 22.717], [9.002, 5.984, 22.295], [5.505, 2.205, 20.906], [5.272, 3.694, 17.14], [8.384, 5.27, 15.564], [5.504, 5.983, 22.296], [9.003, 2.207, 20.904], [0.252, 4.688, 22.663], [1.877, 8.456, 17.097], [3.77, 2.268, 17.206], [3.733, 3.537, 19.057], [2.003, 7.452, 20.902], [2.96, 5.715, 16.865], [7.252, 8.572, 21.192], [7.544, 9.732, 13.005], [4.761, 5.289, 15.142], [7.23, 6.918, 15.167], [0.036, 7.729, 17.734], [0.354, 2.361, 11.083], [6.869, 8.033, 13.553], [0.74, 5.55, 10.17], [0.223, 3.494, 19.052], [8.808, 1.465, 17.026], [3.204, 3.285, 9.633], [9.969, 7.673, 12.832], [9.41, 9.756, 13.359], [4.297, 9.376, 12.504]]}, "structure_after_r2SCAN": {"cell_angstrom": [10.5, 10.5, 28.0], "elements": "O Si O O O O O O O O O O O Si Si Si O O Si Si O O O O Si Si O Si Si O Si O Si O O O O Si O Si Si O O O Si O O O O O Si O O O O O O O Si O Si O Si O O Si Si Si Si O O O Hf O O Hf Hf O O O O O O O O O O O O Hf O O O Hf O Hf O O O O O O Hf O Hf O O Hf Hf Hf O O Hf O O O Hf Hf O O O O Hf O Hf Hf O Hf O Hf O Hf O O Hf Hf O O O Hf O O O Hf O Sr O Li Sr Li Li O O Li O Li Li", "tags": "0110011100010000110011011111000110010011100000101001011000011110001100111112112222211121222111121121222111221121222211221121212211222112221112121111111111111", "positions_angstrom": [[9.02, 7.674, 6.161], [10.043, 8.484, 11.202], [3.397, 7.497, 10.762], [6.569, 7.898, 8.771], [5.704, 0.952, 7.813], [1.13, 9.762, 14.49], [5.35, 7.659, 12.588], [2.372, 1.673, 9.926], [7.184, 9.766, 6.223], [5.627, 4.313, 5.595], [6.888, 3.154, 7.48], [2.149, 3.484, 12.701], [9.786, 10.264, 6.121], [10.114, 6.482, 6.499], [3.222, 9.884, 6.441], [6.782, 3.162, 5.852], [2.695, 1.088, 13.542], [0.77, 7.23, 14.869], [4.653, 4.762, 6.861], [9.652, 3.538, 6.136], [5.601, 6.063, 10.435], [0.692, 7.542, 10.447], [3.261, 10.345, 7.993], [5.416, 2.559, 9.886], [4.615, 6.746, 11.537], [2.157, 7.919, 9.84], [2.054, 9.512, 9.895], [0.19, 6.595, 13.481], [9.175, 4.836, 8.758], [6.327, 1.685, 5.361], [5.993, 0.391, 6.289], [7.226, 10.068, 10.218], [1.654, 0.785, 14.784], [0.166, 2.249, 5.994], [3.303, 5.57, 6.436], [1.374, 5.979, 12.592], [5.41, 5.811, 7.827], [2.508, 6.942, 6.853], [0.446, 1.837, 14.852], [5.545, 1.886, 11.391], [7.774, 8.778, 9.458], [2.224, 7.022, 8.446], [3.272, 8.268, 6.361], [9.987, 6.098, 8.091], [8.67, 9.215, 6.652], [1.891, 0.118, 5.82], [8.653, 7.921, 10.511], [4.352, 3.371, 7.697], [5.274, 0.282, 11.693], [10.084, 5.055, 5.689], [0.534, 0.724, 6.523], [9.886, 4.345, 10.089], [1.067, 7.062, 6.142], [2.414, 0.838, 16.224], [7.157, 1.728, 11.707], [8.748, 9.251, 8.273], [8.274, 3.358, 5.28], [9.363, 3.619, 7.719], [5.638, 2.512, 8.286], [4.584, 2.715, 12.359], [6.951, 0.048, 11.745], [3.903, 5.491, 12.372], [2.413, 4.922, 11.948], [4.597, 10.316, 5.721], [0.81, 0.624, 8.153], [6.348, 6.304, 9.027], [3.331, 2.584, 13.405], [1.814, 8.438, 15.193], [2.168, 0.381, 9.043], [7.698, 5.417, 9.022], [10.153, 10.058, 11.362], [2.266, 4.712, 10.392], [7.172, 8.212, 16.685], [7.115, 4.024, 15.234], [7.104, 1.221, 18.521], [1.922, 1.058, 21.954], [1.877, 10.338, 18.229], [8.774, 9.408, 16.606], [3.671, 7.456, 22.386], [3.67, 10.263, 22.326], [7.169, 10.265, 22.334], [7.172, 2.207, 22.384], [3.671, 5.014, 22.332], [5.372, 9.229, 16.676], [8.352, 6.595, 17.139], [3.645, 6.487, 18.781], [8.911, 5.06, 20.378], [0.117, 9.288, 18.774], [8.92, 7.782, 20.57], [8.92, 1.06, 21.956], [5.42, 10.308, 20.373], [7.194, 4.156, 18.545], [3.365, 8.21, 14.858], [5.407, 10.587, 18.234], [9.589, 5.49, 13.797], [1.921, 6.308, 21.958], [9.47, 4.356, 16.536], [0.314, 1.142, 18.027], [8.91, 10.309, 20.372], [5.636, 6.713, 17.083], [7.169, 5.016, 22.34], [5.42, 5.06, 20.377], [5.422, 1.059, 21.958], [3.757, 3.131, 14.826], [5.232, 5.217, 18.358], [3.662, 9.144, 18.691], [3.671, 2.204, 22.384], [0.172, 3.645, 20.858], [0.081, 2.657, 16.713], [2.032, 5.234, 18.145], [1.919, 5.056, 20.376], [1.888, 3.589, 16.832], [3.673, 8.894, 20.855], [1.922, 2.53, 20.567], [5.421, 7.781, 20.573], [1.918, 10.305, 20.371], [3.842, 7.778, 17.155], [9.284, 5.283, 18.363], [0.169, 10.264, 22.324], [0.172, 7.456, 22.384], [5.452, 1.466, 16.634], [7.145, 9.104, 18.661], [0.172, 8.893, 20.854], [3.583, 1.147, 18.42], [7.171, 3.65, 20.861], [8.9, 10.625, 18.182], [7.172, 7.458, 22.387], [3.672, 3.645, 20.858], [0.394, 6.398, 18.227], [6.974, 2.739, 16.95], [0.173, 2.205, 22.383], [8.92, 6.31, 21.961], [5.423, 2.532, 20.572], [5.18, 3.966, 16.832], [8.31, 5.517, 15.292], [5.422, 6.309, 21.962], [8.921, 2.533, 20.57], [0.17, 5.014, 22.329], [1.818, 8.699, 16.821], [3.661, 2.562, 16.925], [3.644, 3.863, 18.728], [1.921, 7.779, 20.569], [2.944, 6.044, 16.492], [7.171, 8.899, 20.858], [7.597, 9.759, 12.932], [4.785, 5.459, 14.829], [7.215, 7.173, 14.876], [-0.067, 8.028, 17.412], [0.221, 2.217, 11.033], [7.083, 7.981, 13.189], [0.735, 5.628, 9.891], [0.15, 3.812, 18.731], [8.727, 1.757, 16.728], [3.143, 3.317, 9.558], [9.998, 7.864, 12.729], [9.468, 9.782, 13.385], [4.404, 9.05, 13.454]]}, "run_times": ["melt and quench of 2 cells with the learned potential PET-MAD, 64 runs (157 atoms): 3,216 to 5,076 s each on 4 vCPUs (AMD EPYC).", "r²SCAN relaxation, 128 runs (157 atoms): 80 to 782 s each on 16 vCPUs (AMD EPYC, Intel Xeon).", "HSE06 single point, 4 runs (157 atoms): 375 to 654 s each on 16 vCPUs (AMD EPYC)."]}